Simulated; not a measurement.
{"formula": "Zn2Ge2AsP3", "space_group": "C2", "property": "point defect", "of": {"defect": "Zn vacancy"}, "method": {"name": "DD-RSH-CAM supercell at one k-point, with the atoms held where r²SCAN left them after a search in PBEsol, and corrected for its size", "program": "VASP 6.6.1, with our DFT code for the band gap and the permittivities, and pydefect 0.10.1 for the correction", "known_error": "This sort of defect wasn't checked systematically, but donors' levels deeper than 0.1 eV were 0.4 eV from measured ones on average, and anion vacancies' 0.2 eV."}, "notes": ["Charges from +2 to −2 were calculated, in a supercell of 48 atoms whose images lie 10.2 Å apart. There, at one mean-value k-point, away from Γ, VASP relaxed 26 defect structures with PBEsol, and then, with r²SCAN, the best at each charge that the defect held. A relaxation stops, often at its first step in the second functional, once it is predicted to gain under 4 meV more in the first or 8 meV in the second, and that gain is counted. One that runs out of steps may have up to 50 meV left. The size correction (after Kumagai and Oba) uses a static permittivity of 12.6 to 13.0 by axis.", "VASP then ran DD-RSH-CAM on four of the defect's structures and on the perfect cell, with the atoms held. Those are the states that were stable in r²SCAN or might become so, and the hybrid hasn't tested any other charge. The valence-band top is the perfect cell's highest level, moved by r²SCAN's step from its k-point to the true top, and the gap of 1.8 eV is DD-RSH-CAM's by our DFT code. DD-RSH-CAM's share of exact exchange falls from 100% at short range to 9% at long range, which is the inverse of the crystal's electronic permittivity, and is half way between at 0.4 Å.", "The remaining notes are on the crystal's structure and ground state.", "The gap in r²SCAN is typically 20 to 30% too narrow, by our tests."], "caution": "Some of these results are doubtful; see the notes after them.", "structure": {"cell": {"a": 12.142, "b": 5.493, "c": 5.511, "beta": 116.76}, "sites": [["Zn", "4c", 0.1291, 0, 0.8699], ["Ge", "4c", 0.1263, 0.5134, 0.381], ["As", "2a", 0, 0.2564, 0], ["P", "2b", 0, 0.7553, 0.5], ["P", "4c", 0.2501, 0.2594, 0.7441]], "relaxed_in": "r²SCAN", "starting_structure": "a calculated one from the Open Quantum Materials Database"}, "values": {"host_band_gap_eV": 1.8, "stable_charges": [2, 1, 0, -2], "further_charges_may_be_stable": true, "transition_levels": [{"charges": "+2/+1", "above_valence_band_eV": 0.17, "below_conduction_band_eV": 1.63}, {"charges": "+1/0", "above_valence_band_eV": 0.36, "below_conduction_band_eV": 1.43}, {"charges": "0/-2", "above_valence_band_eV": 0.42, "below_conduction_band_eV": 1.37}]}, "ground_state": {"method": "r²SCAN", "program": "our DFT code", "energy_above_hull_meV_per_atom": 4, "magnetic_order": "none"}, "notes_on_the_results": {"notes": ["As the Fermi level rises through the gap, the defect's charge goes from +2 to +1, then 0, then −2. (+2/+1) lies 0.17 eV above the valence-band top and 1.63 eV below the conduction-band bottom. (+1/0) lies 0.36 eV above the valence-band top and 1.43 eV below the conduction-band bottom. (0/−2) lies 0.42 eV above the valence-band top and 1.37 eV below the conduction-band bottom. It takes more than one electron at once (negative U), and there the charge −1 lies 0.33 eV higher by a hydrogen-like estimate.", "Counting from the valence-band top, the study from r²SCAN's energies, in HSE06's gap of 1.8 eV, has (+2/0) at 0.23 eV; (0/−2) at 0.41 eV. That puts (+2/0) 1.57 eV and (0/−2) 1.39 eV below HSE06's conduction-band bottom. Not all of that study's levels are settled.", "At a charge of −2, its 3 nearest P (at first 2.36 Å away) move about 0.15 Å inwards, and its nearest As (at first 2.44 Å away) moves about 0.3 Å inwards. At a charge of 0, one As atom nearby moves 2.1 Å, into the empty site, and then has 3 P at 2.43 to 2.47 Å. At a charge of +1, with one unpaired electron and 46% of the atoms' spin on two Ge, one As atom nearby moves 2.2 Å, into the empty site, and then has 3 P at 2.40 to 2.43 Å. At a charge of +2, one P atom nearby moves 2.3 Å, into the empty site, and then has 2 P at 2.29 Å and 1 As at 2.39 Å.", "At a charge of 0 or above, the vacancy's holes can bond the anions around it in many ways. So further starting structures brought those anions together, or moved one towards the empty site. The most promising new structures, if any, were also relaxed in r²SCAN, and count where it finds them clearly lower. A still lower one isn't ruled out. That near the valence-band top, and at so high a charge, (+2/+1) may not lie in the gap at all, given the error of the correction for the cell's size.", "At a charge of 0 and +1 it has in effect become As on Zn's site beside a vacancy of As. At a charge of +2 it has in effect become P on Zn's site beside a vacancy of P. No barrier to that change was calculated, so a plain vacancy may persist, with other levels. Only the nearest neighbours are listed, so longer bonds may be left out.", "The study in r²SCAN has these doubts, which the hybrid hasn't tested. With the Fermi level at the valence-band top, Ge on Zn's site and a distant vacancy of Ge together cost 0.5 eV less, so there this vacancy may turn into such a pair.", "The charge +1 is stable by only 0.09 eV, which is within this method's error, so it may not be stable at all."]}, "run_times": {"this_property": ["Our DFT code, r²SCAN DFPT permittivity and Born charges with their ground state (8 atoms, 96 k-points, 384-point k-mesh for the density and further k-points of its own for the field's response): 55 s on 16 vCPUs (AMD EPYC).", "Our DFT code, RPA@r²SCAN dielectric matrix at one q-point with its ground state (8 atoms, 4 k-points, 685 empty bands, 150 eV screening cutoff): 14 s on 16 vCPUs (AMD EPYC).", "Our DFT code, DD-RSH-CAM single point (8 atoms, 5×5×5 k-mesh): 2.0 min on 16 vCPUs (AMD EPYC).", "Our DFT code, DD-RSH-CAM's screened stand-in single point with band energies (8 atoms, 5×5×5 k-mesh, bands at 4 k-points): 2.0 min on 16 vCPUs (AMD EPYC).", "Our DFT code, r²SCAN single point (8 atoms, 60 k-points): 5 s on 4 vCPUs (AMD EPYC 9R45).", "Our DFT code, HSE06 single point with band energies (8 atoms, 5×5×5 k-mesh, bands at 4 k-points): 97 s on 16 vCPUs (AMD EPYC).", "Our DFT code, r²SCAN single point with band energies (8 atoms, 128 k-points, bands at 4 k-points): 7 s on 4 vCPUs (AMD EPYC 9R45).", "Our DFT code, r²SCAN DFPT Γ-point phonons, permittivity and Born charges with their ground state (8 atoms, 96 k-points, 384-point k-mesh for the density and further k-points of its own for the field's response): 97 s on 16 vCPUs (AMD EPYC).", "pydefect, finite-size charge corrections, 19 runs: 2 to 3 s each on 4 vCPUs (AMD EPYC), summing to 47 s.", "Its runs, timed or not, include those on the perfect crystal, and the semilocal search for the defect's structures."]}}